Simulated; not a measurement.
{"formula": "Y6As2TeS3", "space_group": "C2/m", "property": "optical response and colour of a metal", "method": {"name": "r²SCAN", "program": "dft", "known_error": "In our tests on 21 metals, its reflectance near 633 nm missed the measured one by 4 percentage points in the median, but by 19 to 28 in copper, TiN and AuAl₂, and in an earlier test by 38 in VN."}, "notes": ["The spectrum is that of independent particles, without local fields or spin–orbit coupling. The free electrons' damping isn't calculated, but taken as 0.1 eV. The transitions between bands are smeared by 0.1 eV, and their lifetimes, which would smooth peaks and dips, are left out.", "A reflectance is a flat surface's at normal incidence, and the colour is that of its mirror reflection in daylight. They and ε are means over polarisations. The film is free-standing and has that mean ε, and the sunlight is AM1.5G. The sphere is far smaller than the wavelength, and a value for a range is a mean over photon energy. The dip is the lowest clear local minimum from 390 to 750 nm, and its place is only rough.", "The lowest plasmon is taken as the first energy at which ε₁ rises through zero with an ε₂ under 2, or under 5 if that zero is sharp. The strongest peak of energy loss can lie far higher."], "structure": {"cell": {"a": 17.65, "b": 4.052, "c": 8.132, "beta": 102.84}, "sites": [["Y", "4i", 0.167, 0, 0.5836], ["Y", "4i", 0.1766, 0, 0.0901], ["Y", "4i", 0.4994, 0, 0.7214], ["As", "4i", 0.3334, 0, 0.6672], ["Te", "2a", 0, 0, 0], ["S", "2c", 0, 0, 0.5], ["S", "4i", 0.3365, 0, 0.1669]], "relaxed_in": "r²SCAN", "starting_structure": "a calculated one from the Alexandria database"}, "values": {"unscreened_plasma_energy_of_free_electrons_eV": 3.3, "least_unscreened_plasma_energy_over_polarisations_eV": 2.88, "polarisation_of_plasmon_and_onset": "in the direction in which the crystal conducts best", "lowest_plasmon_eV": 1.94, "interband_onset_eV": null, "width_of_clear_window_above_plasmon_eV": 0.0, "reflectance_percent": {"450 nm": 21, "550 nm": 17, "633 nm": 19, "650 nm": 26}, "permittivity_at_633_nm": {"ε1": 0.46, "ε2": 2.7}, "dip_in_reflectance": {"wavelength_nm": 610, "reflectance_percent": 16}, "interband_ε2": {"0.5 eV": 71, "0.75 eV": 25, "1 eV": 9.1, "1.25 eV": 6.2, "1.5 eV": 3.9, "2 eV": 2.6, "3 eV": 4.5, "5 eV": 7.0}, "colour_CIELAB": {"L*": 49, "a*": 5, "b*": -6, "C*": 8}, "sunlight_absorbed_by_an_opaque_piece_percent": 50, "daylight_through_a_10_nm_film_percent": 71, "width_of_hyperbolic_range_eV": 0.0, "absorption_of_a_small_sphere_in_water_um2_per_um3": {"400 to 700 nm": 19, "700 to 1350 nm": 21}, "mean_interband_ε2_from_800_to_2500_nm": 17}, "ground_state": {"method": "r²SCAN", "program": "dft", "energy_above_hull_meV_per_atom": 40, "magnetic_order": "none"}, "notes_on_the_results": {"notes": ["The free electrons' plasma energy is 3.30 eV (3.7 along b, 3.3 at 24° from c and 2.9 at 37° from a). The plasmon is given for light polarised in the direction in which the crystal conducts best. With the transitions between bands, the lowest plasmon lies at 1.94 eV, where that polarisation's ε₁ rises through zero and ε₂, with the free electrons' part, is 1.6.", "Up to 8 eV, the mean ε₂ of the transitions between bands has a local peak of 7.6 at 6.3 eV. For light polarised in the direction in which the crystal conducts best, the ε₂ of the transitions between bands is already over 1 at 0.3 eV, the lowest energy that is looked at, so no onset is given. It is over 1 at the plasmon, so no clear window, in which it would stay under 1, opens there.", "At 633 nm, by axis, ε is 0.23 + 1.6i along b, 0.29 + 2.7i at 11° from a and 0.87 + 3.9i at 24° from c. Depending on the polarisation, the reflectance runs from 15 to 26%, a contrast of 11 points.", "Between 0.5 and 5 eV, a small sphere of it in water absorbs with its most prominent peak at 1.70 eV, where its cross-section for each volume is 67 μm² per μm³ and ε is −3.4 + 1.9i for the polarisation that absorbs most. The sphere's plasmon needs ε₁ near −3.5 and a small ε₂.", "From 6.94 eV to 7.30 eV, ε₁ is negative for one polarisation and positive for another, and that is the widest of several such stretches. But to count as hyperbolic it has to be larger in size than ε₂ in both, and no such range is 0.05 eV wide. Within that stretch it comes nearest at 7.15 eV, where ε is −0.58 + 7.1i along b and 0.62 + 7.5i at 33° from c."]}, "run_times": {"this_property": ["r²SCAN single point with independent-particle optics (12 atoms, 240 k-points, 120-point k-mesh for the optics, 176 bands, k·p interpolation between the k-points): 51 s on 16 vCPUs (AMD EPYC)."]}}